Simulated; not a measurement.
{"formula": "Y4In3Te8", "space_group": "C2/m", "property": "plasma frequency and Fermi velocity", "method": {"name": "r²SCAN+rVV10", "program": "The DFT code and BoltzTraP2 26.3.1", "known_error": "In our tests on 28 metals, its plasma frequencies missed the measured ones by 13% in the median and were mostly too high, most of all in the magnets Fe and FeSn, at 1.7 and 2.6 times the measured."}, "notes": ["BoltzTraP2 interpolated the bands from 336 irreducible k-points. The sums over the Fermi surface are at 300 K, without spin–orbit coupling. The plasma frequency is Drude's, unscreened. All electrons are taken to have one mean free path λ, which isn't calculated. Correlations that make electrons heavier are left out."], "values": {"plasma_frequency_eV": 1.77, "rms_fermi_velocity_1e5_m_per_s": 2.82, "resistivity_times_mean_free_path_1e-16_ohm_m2": 48.7, "lowest_plasma_frequency_eV": 1.01, "highest_plasma_frequency_eV": 2.07, "resistivity_times_mean_free_path_along_best_axis_1e-16_ohm_m2": 36.8, "resistivity_times_mean_free_path_along_worst_axis_1e-16_ohm_m2": 130}, "structure": {"cell": {"a": 12.558, "b": 12.454, "c": 8.745, "beta": 133.99}, "sites": [["Y", "2a", 0, 0, 0], ["Y", "2c", 0, 0, 0.5], ["Y", "4e", 0.25, 0.25, 0], ["In", "2d", 0, 0.5, 0.5], ["In", "4f", 0.25, 0.25, 0.5], ["Te", "4g", 0, 0.2505, 0], ["Te", "4h", 0, 0.2453, 0.5], ["Te", "4i", 0.2368, 0, 0.489], ["Te", "4i", 0.2445, 0, 0.9913]], "relaxed_in": "r²SCAN+rVV10", "starting_structure": "a calculated one from the Alexandria database"}, "ground_state": {"method": "r²SCAN+rVV10", "program": "dft", "energy_above_hull_meV_per_atom": 90, "magnetic_order": "none"}, "notes_on_the_results": {"notes": ["The plasma frequency is 2.07 eV along b, 2.01 at 3° from the normal to the ab plane and 1.01 at 3° from a, with a root mean square of 1.77. On their own k-mesh, these sums have 0.49 states per eV and atom at the Fermi level.", "The resistivity times λ is 36.8 × 10⁻¹⁶ Ω m² along b, 37.5 at 3° from the normal to the ab plane and 130 at 3° from a, with a harmonic mean of 48.7."]}, "run_times": {"this_property": ["r²SCAN+rVV10 single point with band energies, 5 runs (15 atoms, 5×5×5 k-mesh): from 20 s (bands at 48 k-points) to 90 s (bands at 320 k-points) on 16 vCPUs (Intel Xeon), summing to 4.4 min.", "BoltzTraP2, band interpolation and Boltzmann transport, 3 runs (15 atoms, 5 bands): from 2 s (336 irreducible k-points) to 3 s (130 irreducible k-points) on 4 vCPUs (Intel Xeon), summing to 8 s.", "Together these used 71 vCPU-minutes."]}}